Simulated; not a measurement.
{"formula": "Sr2Au3Ga5", "space_group": "Ibam", "property": "Bader charges", "method": {"name": "r²SCAN, with Bader's analysis of the density", "program": "our DFT code", "known_error": "In our tests on over 100 crystals, our DFT code's and VASP's mean charges of an element differed by 0.01 e in the median, and by about 0.3 e at most, in perchlorates, where our DFT code's match a calculation with all the electrons."}, "notes": ["Sites are numbered by element in the order of the structure's list, and are given only where an element's atoms differ by 0.05 e or more.", "A Bader charge is not an oxidation state: in a salt it's usually smaller, and in an alloy it also counts how the atoms share the space.", "Our own script averages the atoms' charges, and gives any maximum of the density on a bond between two like atoms of a non-metal or metalloid to those atoms.", "Electrons between the atoms, as in an electride, count as an atom's unless the density has a maximum there.", "The values leave out spin–orbit coupling."], "structure": {"cell": {"a": 10.784, "b": 12.499, "c": 6.275}, "sites": [["Sr", "8j", 0.2451, 0.3744, 0], ["Au", "4a", 0, 0, 0.25], ["Au", "8j", 0.1258, 0.6281, 0], ["Ga", "4b", 0.5, 0, 0.25], ["Ga", "8g", 0, 0.2426, 0.25], ["Ga", "8j", 0.1361, 0.1224, 0]], "relaxed_in": "r²SCAN", "starting_structure": "a calculated one from the Alexandria database"}, "values": {"mean_charges_e": {"Sr": 1.42, "Au": -1.13, "Ga": 0.11}, "charges_of_unlike_sites_e": {"Au1": -0.89, "Au2": -1.25, "Ga1": 0.34, "Ga2": 0.07, "Ga3": 0.03}, "mean_basin_volumes_Å3": {"Sr": 18.9, "Au": 27.3, "Ga": 18.4}}, "ground_state": {"method": "r²SCAN", "program": "our DFT code", "energy_above_hull_meV_per_atom": 0, "magnetic_order": "none"}, "run_times": {"this_property": ["Our DFT code, r²SCAN single point with Bader charges (20 atoms, 256 k-points): 32 s on 16 vCPUs (Intel Xeon)."]}}